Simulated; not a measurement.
{"formula": "RbNaS", "space_group": "P4/nmm", "property": "refractive index and optical absorption", "method": {"name": "r²SCAN+rVV10 by independent particles, moved to HSE06's gap, without excitons, local fields, phonons or spin–orbit coupling", "program": "dft", "known_error": "In our tests on 54 crystals with direct gaps over 1.2 eV, it missed the refractive index measured below the gap by 3% on average, while Abbe numbers were about a quarter too high, and absorption near the edge was often only half the measured."}, "notes": ["The onsets share the error of HSE06's gap. In our tests on 150 semiconductors to which it gave 1 to 4 eV, HSE06 missed the measured gap by 0.3 eV on average, and was up to about 1 eV too narrow in ionic ones.", "The remaining notes are on the crystal's structure and ground state.", "The gap in r²SCAN+rVV10 is typically 20 to 30% too narrow, by our tests."], "caution": "The crystal's structure or ground state is in some doubt; see the notes after the results.", "values": {"refractive_index_at_long_wavelengths": 1.86, "electronic_permittivity": 3.44, "refractive_index_at_589_nm": 1.92, "refractive_index_at_589_nm_by_polarisation": {"across c": 1.91, "along c": 1.94}, "birefringence_at_long_wavelengths": 0.025, "birefringence_at_589_nm": 0.029, "abbe_number": 17, "onset_of_direct_absorption_at_1_per_μm_eV": 3.57, "onset_above_band_gap_eV": 0.1, "onset_of_direct_absorption_at_10_per_μm_eV": 4.49, "direct_absorption_at_589_nm_per_μm": 0, "efficiency_of_an_ideal_solar_cell_0.5_μm_thick_by_direct_absorption_percent": 0.9}, "structure": {"origin_choice": 2, "cell": {"a": 4.664, "c": 7.508}, "sites": [["Rb", "2c", 0.25, 0.25, 0.3509], ["Na", "2a", 0.75, 0.25, 0], ["S", "2c", 0.25, 0.25, 0.7943]], "relaxed_in": "r²SCAN+rVV10", "starting_structure": "a measured one from the Crystallography Open Database"}, "ground_state": {"method": "r²SCAN+rVV10", "program": "dft", "energy_above_hull_meV_per_atom": 0, "magnetic_order": "none"}, "notes_on_the_results": {"notes": ["Every transition is moved up by 0.49 eV, which makes the least direct gap 3.54 eV, as in HSE06. The band gap in HSE06 is 3.47 eV, and without phonons nothing is absorbed between the two.", "The transition across r²SCAN+rVV10's least direct gap, at Γ, is allowed: its Kane energy 2|p|²/m is 4.23 eV, as a mean over polarisations (6.3 across c and 0.00 along c). That is summed over the 2 transitions within about 0.03 eV of the lowest.", "Some polarisation reaches 1 per μm at 3.56 eV, and at 3.72 eV all of them do, a spread of 0.17 eV. By axis, it is first reached at 3.56 eV across c and 3.72 eV along c.", "Up to 11 eV, the mean ε₂, smoothed, has peaks of 5.8 at 5.7 eV, 5.6 at 6.8 eV and 1.4 at 10.6 eV.", "The remaining notes are on the crystal's structure and ground state.", "Learned potentials relaxed some other structures of this formula and put them higher, and DFT didn't calculate them, so one may still be lower."]}, "run_times": {"this_property": ["HSE06 single point with band energies (6 atoms, 75 k-points, bands at 5 k-points): 11 s on 16 vCPUs (AMD EPYC).", "r²SCAN+rVV10 single point with independent-particle optics, 2 runs (6 atoms, 100 k-points): 8 s (1 k-point for the optics, 14 empty bands) and 32 s (30 empty bands) on 4 vCPUs (AMD EPYC).", "Together these used 5.6 vCPU-minutes."]}}